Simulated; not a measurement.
{"step": "MoF5* → MoF4* + F*", "covered_by": "O*, 12 in the cell, or 10.7 a nm²", "face": "Mo(110)", "about": "Part of a network of reactions for the thermal atomic layer deposition of Mo on itself. The slab was cut from the crystal at rev-vdW-DF2's lattice (a = 3.149 Å), and is 6.7 Å thick, with its lowest 50% of atoms held. In rev-vdW-DF2's tests of this slab with Cl, CO and an adatom, a finer k-mesh than the energies' moved an energy of adsorption by up to 0.03 eV (1.5%), a wider cell (where the site was the same) by 0.02 eV (0.8%), and more held layers by 0.02 eV (0.9%), where the percentages are of those energies' mean size. ", "method": "Plane-wave PAW DFT in our DFT code. rev-vdW-DF2 made the structures and vibrations, from starts that learned potentials proposed, and r²SCAN+rVV10, optB88-vdW and RPBE are single points on those structures. optB88-vdW is close kin to rev-vdW-DF2, so their agreement shows little. RPBE has no dispersion, so it binds large fragments too weakly, to the slab and to each other. A star marks what is adsorbed. Energies are electronic, with no zero-point energy unless they say so. PET-MAD ran with D3 dispersion. The slab is Mo64, with its lowest 32 atoms held, in a cell of 1.12 nm² by 22.5 Å, with a dipole correction. Its k-mesh is 2×2 shifted for structures and 3×3 for energies, which are extrapolated from a Gaussian smearing of 0.2 eV. Each energy had a search for lower electronic states. rev-vdW-DF2's also tested for a magnet, and the other methods have spin only where it found one. In a bond or a structure the slab's atoms are marked (s) and the layer's (l), and z is from the slab's highest atom under the layer alone. Atoms count as bonded within 1.22 times the sum of their covalent radii plus 0.1 Å, and hollows of different stacking aren't told apart. Wavenumbers are with the slab held still, so by the reduced mass the stretch of a bond to one of its atoms is too low, by up to about half where that atom is much the lighter. The layer is held still too, so the stretch of a heavy atom's bond to one of its light atoms can be several times too low. The layer's copies are spectators, and whatever the equation names is added to them. Every structure has that same count, which stay whole on the slab but are arranged anew, and its energy is taken against the layer alone, as its own search arranged it, which needn't be the lowest way. What is added can squeeze the spectators into the rest of a small cell, which can cost more than on a wide face at this coverage. Only a metal atom that is added, bare or in a complex, may bond to spectators, and not if one of its ligands is their like. Any other bond to one counts as another species, and so as another step. Whether such a layer would form, or last at a process's temperature, isn't tested here. Each reactant and product is at its lowest found, in a cell of its own with the whole layer. But MoF5* was sought by landing the free molecule, so a lower form may lie behind a barrier. A path may pass through such a form, and the values still count from the given one.", "the_layer_alone_in_rev-vdW-DF2": {"copies_by_their_bonds": {"O to 3 Mo": 11, "O to 4 Mo": 1}}, "search": "The learned potential PET-MAD began 18 scans and 40 guesses with the bonds half made, tried tops in 64 further arrangements of the spectators, and refined the lowest. DFT tried 3 of its lowest paths, and a lower one may exist. Moves between sites, of the spectators too, are taken to be faster than the step.", "known_errors": ["Against 15 barriers of small molecules on Ru, Rh, Ir and NiAl, derived from measurements (three are those of functionals that match molecular beams, one of them RPBE), the mean absolute error was 0.41 eV (46% of the mean size) in rev-vdW-DF2, 0.50 (55%) in r²SCAN+rVV10, 0.35 (39%) in optB88-vdW and 0.16 (18%) in RPBE. On average rev-vdW-DF2 put the 7 from the gas 0.56 eV (77%) too low, the 5 splittings on the surface 0.29 eV (31%) too low and the 3 recombinations 0.28 eV (22%) too high. In rev-vdW-DF2, 29 differences between them of over 0.2 eV (0.87 on average) were 58% off, and 86% had the right sign. So rev-vdW-DF2 missed our pass mark (0.2 eV and 25%, with differences under 50% off and 85% right in sign). RPBE met it. Trends between faces are barely tested. No measured case had a halogen, a precursor or a large ligand, or was on Mo or a silicide.", "In all 26 whole reactions that were checked against tabulated enthalpies (of metal halides, carbonyls and RuO₄), all four methods put the way from the gaseous precursor to the film too far uphill, by a mean 1.6 to 1.9 eV a molecule (47% to 57% of the mean size). Their spread doesn't show this error, and how it's shared among the steps is unknown.", "That check is of clean faces. Among spectators only two values were checked, water's binding among O on Ru and CO's barrier to burning among O on Rh (with 0.44 of a layer, against the measured 0.5), and the mean absolute error was 0.18 eV (20% of the mean size) in rev-vdW-DF2, 0.33 (37%) in r²SCAN+rVV10, 0.18 (21%) in optB88-vdW and 0.27 (30%) in RPBE. These are too few for a pass.", "A lower arrangement may exist. A fragment that is no step's reactant has seldom had such a start.", "Of 161 random states and tops on covered faces, a search twice as long from another seed found one lower by over 0.1 eV for 29 (18%), by 1.12 eV at most, and only a higher one for 25. It found one for 1 of the 2 that had none.", "In 14 random cases with no spin in the narrower cells, VASP's r²SCAN+rVV10 gave the saddles' heights over their two ends within 0.008 eV of this program's on average (1.0% of their mean size), and 0.04 eV at worst."], "outcome": "The top is a saddle that was converged on DFT's forces, with a negative curvature along its mode. DFT relaxations from its two sides gave the structures before and after it. Those could stop at 0.05 eV/Å, so either may be a shelf and no true minimum.", "top_above_the_reactants_eV": {"covered": {"r²SCAN+rVV10": 1.11, "optB88-vdW": 1.01, "RPBE": 1.22}, "clean": {"rev-vdW-DF2": 0.09, "r²SCAN+rVV10": 0.08, "optB88-vdW": 0.09, "RPBE": 0.13}}, "top_above_the_free_molecule_eV": {"covered": {"r²SCAN+rVV10": -1.17, "optB88-vdW": -0.93, "RPBE": 0.94, "signs": "differ, but only by RPBE's"}, "clean": {"rev-vdW-DF2": -3.91, "r²SCAN+rVV10": -4.44, "optB88-vdW": -3.99, "RPBE": -2.49}}, "rise_of_the_top_from_the_clean_face_eV": {"r²SCAN+rVV10": 3.27, "optB88-vdW": 3.06, "RPBE": 3.43, "signs": "agree"}, "entrance": "PET-MAD pressed the molecule through the layer onto the slab and lifted it off in several ways, and DFT relaxed only the highest point of the lowest one or two, with the height of its centre held and springs that keep its bonds from stretching far, which can raise it. A point whose layer then moved by over 0.8 Å is passed over, so the easiest way in may be lower. It lay 2.2 Å from the slab, and at -0.64 eV against the free molecule in rev-vdW-DF2. So no clear barrier over the gas was seen, but the potential may hide one further in. In rev-vdW-DF2 it takes 0.7 eV/Å to hold it there, so it's on a steep slope, and the top lies elsewhere.", "rates": {"about": "By transition-state theory, at kT/h over the highest in free energy of the top and the two sides, with no tunnelling, diffusion or count of equivalent paths. Where two fragments meet, a constant is per site, and is to be multiplied by both coverages. The adsorbate's atoms vibrate harmonically on a rigid slab, with imaginary modes and those under 50 cm⁻¹ raised to that, which understates the entropy of what is loosely bound. They leave out the layer's own vibrations and the entropy of its arrangements. The products apart have no energy here, so no rise to them is counted.", "°C": [200, 300, 400], "forward": {"rev-vdW-DF2_zero_point_change_to_the_top_eV": -0.01, "rev-vdW-DF2_prefactor_over_the_top_at_300_°C_per_s": "2.6e+12", "log10_rate_constant_per_s": {"rev-vdW-DF2": [1.9, 3.8, 5.1], "r²SCAN+rVV10": [0.7, 2.7, 4.2], "optB88-vdW": [1.7, 3.6, 4.9], "RPBE": [-0.5, 1.7, 3.3], "range": [2.4, 2.1, 1.8], "range_without_RPBE": [1.2, 1.1, 0.9]}}, "from_the_gas": {"about": "Of an ideal gas that is trapped at every collision, and then either leaves or takes this step, on 15 sites a nm². It assumes a free way to where the path begins, which may be a ready hole in the layer, so the real chance may be orders of magnitude lower.", "collisions_per_site_and_s_at_10_Pa": [5800.0, 5300.0, 4900.0], "log10_chance_per_collision_if_the_way_in_is_free": {"rev-vdW-DF2": [0.0, -0.1, -0.4], "r²SCAN+rVV10": [0.0, 0.0, 0.0], "optB88-vdW": [0.0, 0.0, -0.1], "RPBE": [-16.7, -14.8, -13.4], "range": [16.7, 14.8, 13.4], "range_without_RPBE": [0.0, 0.1, 0.4]}}}, "in_rev-vdW-DF2": {"apart": {"MoF5*": "Mo to 1 Mo; F to 2 Mo (×2); Mo to a spectator's O", "F*": "F to 3 Mo"}, "along_the_path": {"before": {"eV_against_the_top_on_the_structures_mesh": -0.2, "parting_Mo1–F5_Å": 2.26, "bonded": "Mo to 4 Mo; F to 3 Mo; F to 2 Mo"}, "top": {"eV_against_the_top_on_the_structures_mesh": 0.0, "parting_Mo1–F5_Å": 2.66, "bonded": "Mo to 3 Mo; F to 3 Mo; F to 2 Mo"}, "after": {"eV_against_the_top_on_the_structures_mesh": -0.26, "parting_Mo1–F5_Å": 3.4, "bonded": "Mo to 3 Mo; F to 3 Mo (×2)"}}, "at_the_top": {"bonds_to_the_slab_Å": {"Mo1–Mo(s)": [2.58, 3.04, 3.16], "F4–Mo(s)": [2.19, 2.34, 2.47], "F5–Mo(s)": [2.13, 2.18]}, "own_bonds_Å": {"Mo1–F2": 1.84, "Mo1–F3": 1.85, "Mo1–F4": 2.21, "Mo1–F6": 1.85}, "bader_charge_e": -1.18, "bader_charges_e": {"Mo1": 1.86, "F2": -0.54, "F3": -0.56, "F4": -0.69, "F5": -0.69, "F6": -0.55}, "work_function_eV": {"the_layer_alone": 5.94, "with_it": 6.24}, "wavenumbers_cm-1": "84i 56 75 101 128 151 165 183 211 238 265 273 296 363 383 630 665 693", "to_the_nearest_spectators_Å": ["F3–O(l) 2.66", "F5–O(l) 2.70", "F6–O(l) 2.70"], "structure_Å": "Mo1 0.00 0.00 2.30; F2 -1.58 -0.30 3.20; F3 0.00 1.75 2.90; F4 1.95 0.68 1.51; F5 -1.17 -2.23 1.45; F6 1.07 -1.37 2.93; Mo(s) -1.04 -0.59 0.01; Mo(s) 1.73 -0.91 -0.19; Mo(s) 0.84 1.66 -0.10; Mo(s) 3.63 1.48 -0.11; Mo(s) -0.14 -3.26 -0.10; O(l) 1.23 3.25 1.08; O(l) -1.21 -4.85 0.84; O(l) 2.98 -1.82 1.07"}}, "doubts": ["Some of these results are doubtful; see the notes after them."], "notes_on_the_results": {"doubts": ["In rev-vdW-DF2 1 of 6 starts of MoF5* didn't stay as they were. The lowest of those became MoF4* + F*, 0.20 eV above the given state, which may be short-lived.", "On PET-MAD 7 of 56 starts of MoF5* broke up, so it may split where it reaches the slab, as most of those starts put it in a ready hole in the layer. Its state is only the lowest that stayed whole.", "In rev-vdW-DF2 4 of 5 starts of MoF5* on the clean face didn't stay as they were. The lowest of those became MoF4* + F*, 0.76 eV below the given state, which may be short-lived.", "On PET-MAD 55 of 64 starts of MoF5* on the clean face broke up, so it may split as it lands. Its state is only the lowest that stayed whole."]}, "run_times": ["a search for a fragment's layers with the learned potential PET-MAD (89 atoms): 1,288 s on 16 vCPUs (AMD EPYC).", "anneals by molecular dynamics, and relaxations with a learned potential, and not DFT (76 atoms): 125 s on one shared H100.", "relaxations with a learned potential, and not DFT (76 atoms): 2 s on one shared H100.", "rev-vdW-DF2 relaxation of a slab in our DFT code, 5 runs (76 atoms): 40 to 65 s each on 16 vCPUs (AMD EPYC).", "rev-vdW-DF2 single point on a slab in our DFT code, with a search for lower electronic states, 3 runs (76 to 82 atoms): 17 to 950 s each on 16 vCPUs (AMD EPYC, Intel Xeon).", "a search for a fragment's poses with the learned potential PET-MAD (70 atoms): 391 s on 16 vCPUs (AMD EPYC).", "a search for a step's saddles with the learned potential PET-MAD, 2 runs (70 to 82 atoms): 456 to 738 s each on 16 vCPUs (AMD EPYC, Intel Xeon).", "a search for a fragment's poses among spectators with the learned potential PET-MAD (82 atoms): 413 s on 16 vCPUs (Intel Xeon).", "rev-vdW-DF2 search for a saddle and its ends in our DFT code, with the learned potential PET-MAD choosing the steps (82 atoms): 4,476 s on 16 vCPUs (Intel Xeon).", "r²SCAN+rVV10 single point on a slab in our DFT code, with a search for lower electronic states, 2 runs (76 to 82 atoms): 117 to 175 s each on 16 vCPUs (AMD EPYC).", "optB88-vdW single point on a slab in our DFT code, with a search for lower electronic states, 2 runs (76 to 82 atoms): 35 to 151 s each on 16 vCPUs (AMD EPYC, Intel Xeon).", "RPBE single point on a slab in our DFT code, with a search for lower electronic states, 2 runs (76 to 82 atoms): 31 to 42 s each on 16 vCPUs (AMD EPYC).", "rev-vdW-DF2 force constants of an adsorbate by finite differences in our DFT code (82 atoms): 929 s on 16 vCPUs (AMD EPYC)."]}